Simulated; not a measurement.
{"formula": "V3Mn", "space_group": "Pm-3n", "property": "magnetic ground state among collinear orders", "method": {"name": "r²SCAN", "program": "dft", "known_error": "On metals of V to Ni other than oxides and halides in our tests, it told rightly whether a magnet has a net moment or is an antiferromagnet in 82 of 96, made strong magnets' net moments 14% too large on average, and gave moments to 13 of 22 that have no magnetic order. Its competing phases and elements may have used any of our builds. Put on one zero, their energies agreed within 0.13 meV per atom in nine of ten, but about one magnetic run in fifty ended in another state."}, "notes": ["The moments are spins alone, and a site's is that within a sphere whose radius is about 0.4 of its atom's shortest bond.", "Moments that are too large can reverse the polarisation's sign, as they do in iron.", "In our tests r²SCAN made most magnetic metals' net moments too large, a few by over half. A weak moment can be several times too large, and even a large one may not be real."], "caution": "Some of these results are doubtful; see the notes after them.", "values": {"magnetic_order": "ferrimagnetic", "kind_of_order_is_decided_in_this_method": true, "net_moment_μB_per_formula_unit": 1.01, "magnetisation_T": 0.23, "site_moments_μB": {"V": -0.39, "Mn": 2.54}, "spin_polarisation_at_fermi_level_percent": -32, "list_of_orders": [{"order": "parallel spins on Mn with V opposed", "energy_meV_per_magnetic_atom": 0}, {"order": "spins opposed in half of the Mn–Mn pairs at 4.08 Å", "energy_meV_per_magnetic_atom": 103}, {"order": "spins opposed in all of the Mn–Mn pairs at 4.08 Å", "energy_meV_per_magnetic_atom": 118}, {"order": "no moments", "energy_meV_per_magnetic_atom": 217}]}, "structure": {"cell": {"a": 4.709}, "sites": [["V", "6c", 0.25, 0, 0.5], ["Mn", "2a", 0, 0, 0]], "relaxed_in": "r²SCAN", "starting_structure": "a calculated one from the Alexandria database"}, "ground_state": {"method": "r²SCAN", "program": "dft", "energy_above_hull_meV_per_atom": 56}, "notes_on_the_results": {"notes": ["By their coarse meshes of k-points, the list's energies can be several meV off.", "The polarisation is averaged over about 0.1 eV, and is negative since it favours the minority spin.", "Another structure of this formula, one from Alexandria in space group Immm, lies 39 meV per atom below the crystal.", "This is the lowest state found from 16 collinear starts. The list's distances and energies, per Mn, are from rougher runs with fewer k-points, on the structure relaxed from parallel spins. With the two compared states relaxed and with the full k-points, the best other state of short period whose large spins aren't parallel (spins opposed in all of the pairs at 4.08 Å) lies 107 meV per Mn higher. An order that turns over less often, as with two layers up and two down, or unevenly, as with one spin in four, lies closer to parallel spins, at +90 meV per Mn with the full k-points, but isn't counted as the best other state."]}}